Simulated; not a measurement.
{"step": "Ru(chd)(CO)3* → Ru(cyclo[CH2CHCHCHCHCH])(CO)3* + H*", "abbreviations": {"chd": "1,3-cyclohexadiene, C6H8"}, "face": "RuAl(110)", "about": "Part of a network of reactions for the thermal atomic layer deposition of RuAl on itself. The slab was cut from the crystal at rev-vdW-DF2's lattice (a = 2.993 Å), and is 6.3 Å thick, with its lowest 50% of atoms held and Al and Ru outermost. In rev-vdW-DF2 its surface energy is 42% above that of the lowest face that was tried, (100), at chemical potentials midway between those of the film's equilibria with its two neighbouring solids. In rev-vdW-DF2's tests of this slab with Cl, CO and an adatom, a finer k-mesh than the energies' moved an energy of adsorption by up to 0.007 eV (0.4%), a wider cell (where the site was the same) by 0.01 eV (0.6%), and more held layers by 0.05 eV (2.7%), where the percentages are of those energies' mean size. The clean slab has no moment in rev-vdW-DF2, but r²SCAN+rVV10 has a magnetic state that is 1 meV an atom lower, which isn't used.", "method": "Plane-wave PAW DFT in our DFT code. rev-vdW-DF2 made the structures and vibrations, from starts that learned potentials proposed, and r²SCAN+rVV10, optB88-vdW and RPBE are single points on those structures. optB88-vdW is close kin to rev-vdW-DF2, so their agreement shows little, and RPBE has no dispersion, so it binds large fragments too weakly. A star marks what is adsorbed. Each fragment is alone in its cell on a clean face, where a film that grows is crowded and rough. Energies are electronic, with no zero-point energy unless they say so. The slab is Al56Ru56, with its lowest 56 atoms held, in a cell of 1.77 nm² by 25 Å, with a dipole correction. Its k-mesh is 2×2 shifted for structures and 3×3 shifted for energies, which are extrapolated from a Gaussian smearing of 0.2 eV. Each energy had a search for lower electronic states. rev-vdW-DF2's also tested for a magnet, and the other methods have spin only where it found one. Wavenumbers are with the slab held still, so by the reduced mass the stretch of a bond to one of its atoms is too low, by up to about half where that atom is much the lighter. Reactants and products are each at their lowest found, and apart, from runs that aren't among those timed here. For a metal complex that any cycle doses, a whole silane, H2, O2, O3 and N2O, that is only among the forms in which it lands from the gas. Free molecules and solids were relaxed in rev-vdW-DF2 too, in cells and meshes of their own, and each method has one cutoff for them and the slab. Atoms count as bonded within 1.22 times the sum of their covalent radii plus 0.1 Å, and hollows of different stacking aren't told apart.", "search": "The learned potential PET-MAD began 18 scans and 40 guesses with the bonds half made, and refined the lowest, which it also tried at 24 other places. Another learned potential climbed from 32 copies of the lowest tops. A second search began from a low pose of Ru(chd)(CO)3* that DFT had relaxed, and DFT also tried pulling that apart. DFT tried 6 of the lowest paths, and a lower one may exist. Moves between sites and conformers are taken to be faster than the step. One calculator jumped between all these structures, which is the likely cause of any warning on its trajectory's energy.", "known_errors": ["Against 15 barriers of small molecules on Ru, Rh, Ir and NiAl, derived from measurements (three are those of functionals that match molecular beams, one of them RPBE), the mean absolute error was 0.41 eV (46% of the mean size) in rev-vdW-DF2, 0.50 (55%) in r²SCAN+rVV10, 0.35 (39%) in optB88-vdW and 0.16 (18%) in RPBE. On average rev-vdW-DF2 put the 7 from the gas 0.56 eV (77%) too low, the 5 splittings on the surface 0.29 eV (31%) too low and the 3 recombinations 0.28 eV (22%) too high. In rev-vdW-DF2, 29 differences between them of over 0.2 eV (0.87 on average) were 58% off, and 86% had the right sign. So rev-vdW-DF2 missed our pass mark (0.2 eV and 25%, with differences under 50% off and 85% right in sign). RPBE met it. Trends between faces are barely tested. No measured case had a halogen, a precursor or a large ligand, or was on Mo or a silicide.", "In all 26 whole reactions that were checked against tabulated enthalpies (of metal halides, carbonyls and RuO₄), all four methods put the way from the gaseous precursor to the film too far uphill, by a mean 1.6 to 1.9 eV a molecule (47% to 57% of the mean size). Their spread doesn't show this error, and how it's shared among the steps is unknown.", "A random 162 steps were searched again on PET-MAD alone, about three times as hard and from another seed. In rev-vdW-DF2 its top was over 0.1 eV lower (about 14% of a typical barrier) in 24, and that much higher in 11. Only 10 of the lower ones were converged saddles that lead to the products, and those were at most 0.5 eV lower.", "As a test of the program alone, VASP made r²SCAN+rVV10 single points on the same structures for 1099 steps of smaller fragments without spin. Its barriers differed from our DFT code's by a mean 0.004 eV (0.6% of their mean size), and by at most 0.03."], "outcome": "The top is a saddle that was converged on DFT's forces, with a negative curvature along its mode. DFT relaxations from its two sides gave the structures before and after it. Those could stop at 0.05 eV/Å, so either may be a shelf and no true minimum.", "top_above_the_reactants_eV": {"rev-vdW-DF2": 1.82, "r²SCAN+rVV10": 1.99, "optB88-vdW": 1.74, "RPBE": 1.73, "range": "0.26 eV, 14% of their mean size (0.25 eV without RPBE)"}, "top_above_the_free_molecule_eV": {"rev-vdW-DF2": -1.96, "r²SCAN+rVV10": -2.36, "optB88-vdW": -1.8, "RPBE": 0.39, "range": "2.75 eV, 169% of their mean size (0.56 eV without RPBE)", "signs": "differ, but only by RPBE's"}, "reaction_energy_eV": {"rev-vdW-DF2": -0.35, "r²SCAN+rVV10": -0.52, "optB88-vdW": -0.22, "RPBE": 0.16, "range": "0.68 eV, 218% of their mean size (0.30 eV without RPBE)", "signs": "differ, but only by RPBE's"}, "rates": {"about": "By transition-state theory, at kT/h over the highest in free energy of the top and the two sides, with no tunnelling, diffusion or count of equivalent paths. Where two fragments meet, a constant is per site, and is to be multiplied by both coverages. The adsorbate's atoms vibrate harmonically on a rigid slab, with imaginary modes and those under 50 cm⁻¹ raised to that, which understates the entropy of what is loosely bound.", "°C": [200, 300, 400], "forward": {"rev-vdW-DF2_zero_point_change_to_the_top_eV": -0.25, "rev-vdW-DF2_prefactor_over_the_top_at_300_°C_per_s": "1.4e+14", "log10_rate_constant_per_s": {"rev-vdW-DF2": [-2.7, 0.4, 2.5], "r²SCAN+rVV10": [-4.5, -1.1, 1.3], "optB88-vdW": [-1.9, 1.0, 3.1], "RPBE": [-1.7, 1.2, 3.2], "range": [2.8, 2.3, 1.9], "range_without_RPBE": [2.6, 2.1, 1.8]}}, "backward": {"rev-vdW-DF2_zero_point_change_to_the_top_eV": -0.04, "rev-vdW-DF2_prefactor_over_the_top_at_300_°C_per_s": "5.4e+14", "log10_rate_constant_per_s": {"rev-vdW-DF2": [-8.1, -4.0, -1.1], "r²SCAN+rVV10": [-11.7, -7.0, -3.7], "optB88-vdW": [-5.9, -2.2, 0.4], "RPBE": [-1.7, 1.2, 3.3], "range": [10.0, 8.2, 7.0], "range_without_RPBE": [5.8, 4.8, 4.1]}}, "from_the_gas": {"about": "Of an ideal gas that is trapped at every collision, and then either leaves or takes this step, on 15 sites a nm².", "collisions_per_site_and_s_at_10_Pa": [5000.0, 4500.0, 4200.0], "log10_chance_per_collision": {"rev-vdW-DF2": [0.0, 0.0, 0.0], "r²SCAN+rVV10": [0.0, 0.0, 0.0], "optB88-vdW": [0.0, 0.0, 0.0], "RPBE": [-8.1, -7.7, -7.4], "range": [8.1, 7.7, 7.4], "range_without_RPBE": [0.0, 0.0, 0.0]}}}, "in_rev-vdW-DF2": {"apart": {"Ru(chd)(CO)3*": "Ru to 2 Al and 2 Ru; C to 1 Al and 2 Ru (×3); O to 1 Ru (×3)", "Ru(cyclo[CH2CHCHCHCHCH])(CO)3*": "Ru to 2 Al and 2 Ru; C to 1 Ru; C to 1 Al and 1 Ru (×2); C to 1 Al and 2 Ru (×2); O to 1 Ru (×2); C to 2 Ru", "H*": "H to 2 Ru"}, "along_the_path": {"before": {"eV_against_the_top_on_the_structures_mesh": -0.46, "parting_C11–H12_Å": 1.15, "bonded": "Ru to 2 Al and 2 Ru; C to 1 Al and 2 Ru (×2); O to 1 Ru (×2)"}, "top": {"eV_against_the_top_on_the_structures_mesh": 0.0, "parting_C11–H12_Å": 1.66, "bonded": "Ru to 2 Al and 2 Ru; H to 1 Ru; C to 1 Al and 2 Ru (×2); O to 1 Ru (×2)"}, "after": {"eV_against_the_top_on_the_structures_mesh": -0.16, "parting_C11–H12_Å": 2.33, "bonded": "Ru to 2 Al and 2 Ru; H to 1 Al and 1 Ru; C to 1 Al and 2 Ru (×2); O to 1 Ru (×2)"}}, "at_the_top": {"bonds_to_the_slab_Å": {"Ru1–Al(s)": [2.66, 2.88], "Ru1–Ru(s)": [3.0, 3.04], "H12–Ru(s)": [1.74], "C18–Ru(s)": [1.97, 2.36], "C18–Al(s)": [2.44], "O19–Ru(s)": [2.19], "C20–Ru(s)": [1.98, 2.35], "C20–Al(s)": [2.45], "O21–Ru(s)": [2.21]}, "own_bonds_Å": {"Ru1–C2": 2.51, "Ru1–C4": 2.21, "C2–C4": 1.44, "Ru1–C6": 2.4, "C4–C6": 1.41, "C6–C8": 1.51, "C8–H10": 1.14, "C8–C11": 1.5, "C2–C14": 1.41, "C11–C14": 1.39, "Ru1–C16": 1.89, "C16–O17": 1.15, "Ru1–C18": 2.1, "C18–O19": 1.26, "Ru1–C20": 2.07, "C20–O21": 1.25}, "bader_charge_e": -1.53, "bader_charges_e": {"Ru1": 0.32, "C2": -0.08, "C4": -0.08, "C6": -0.09, "C8": 0.03, "C11": -0.05, "C14": 0.01, "C16": 1.0, "O17": -1.1, "C18": 0.3, "O19": -1.09, "C20": 0.34, "O21": -1.09}, "work_function_eV": {"clean": 4.91, "with_it": 4.56}, "d_band_centre_of_the_bonded_atoms_when_clean_eV": -0.83, "largest_move_of_a_slab_atom_Å": 0.16, "wavenumbers_cm-1": "553i 48 62 71 86 91 116 121 129 149 163 167 210 253 274 281 293 314 323 338 347 396 428 458 472 536 555 558 577 582 594 765 803 837 855 874 918 929 959 969 990 1082 1097 1122 1147 1237 1286 1303 1318 1372 1384 1396 1439 1448 1517 2001 2415 2879 3068 3076 3080 3089 3101", "structure_Å": "Ru1 0.00 0.00 2.26; C2 -1.66 0.06 4.14; H3 -1.52 0.97 4.73; C4 -0.63 -0.94 4.16; H5 0.18 -0.90 4.89; C6 -0.77 -2.03 3.28; H7 0.01 -2.80 3.26; C8 -2.16 -2.50 2.92; H9 -2.43 -3.35 3.59; H10 -2.16 -3.00 1.90; C11 -3.22 -1.45 3.00; H12 -3.25 -0.98 1.41; H13 -4.26 -1.78 2.93; C14 -2.94 -0.24 3.63; H15 -3.73 0.50 3.73; C16 1.17 0.86 3.46; O17 1.92 1.39 4.16; C18 -0.24 1.98 1.60; O19 0.22 3.04 2.11; C20 1.78 -0.84 1.61; O21 2.92 -0.77 2.12; Al(s) 1.01 0.74 -0.09; Al(s) -1.53 -1.03 0.04; Ru(s) -1.47 1.57 0.10; Ru(s) 0.97 -1.87 0.12; Ru(s) -3.95 -0.21 0.01; Ru(s) 0.91 3.33 0.05; Ru(s) 3.41 -0.20 0.04"}}, "notes": ["Whatever has over nine atoms other than H is in a wider cell than the rest. Each energy is taken against its own cell's clean slab."], "doubts": ["Some of these results are doubtful; see the notes after them."], "notes_on_the_results": {"doubts": ["Ru(cyclo[CH2CHCHCHCHCH])(CO)3* has a ligand that touches its Ru only by another atom than the usual C, which is 2.56 Å away."]}, "run_times": ["a search for a fragment's poses with the learned potential PET-MAD (133 atoms): 1,527 s on 16 vCPUs (AMD EPYC).", "a search for a step's saddles with the learned potential PET-MAD, 2 runs (133 atoms): 1,495 to 5,141 s each on 16 vCPUs (AMD EPYC, Intel Xeon).", "rev-vdW-DF2 search for a saddle and its ends in our DFT code, with the learned potential PET-MAD choosing the steps, 4 runs (133 atoms): 1,218 to 4,863 s each on 16 vCPUs (AMD EPYC, Intel Xeon).", "rev-vdW-DF2 relaxation of a slab in our DFT code (112 atoms): 59 s on 16 vCPUs (Intel Xeon).", "rev-vdW-DF2 single point on a slab in our DFT code, with a search for lower electronic states, 3 runs (112 to 133 atoms): 43 to 1,091 s each on 16 vCPUs (AMD EPYC, Intel Xeon).", "r²SCAN+rVV10 single point on a slab in our DFT code, with a search for lower electronic states, 2 runs (112 to 133 atoms): 177 to 429 s each on 16 vCPUs (AMD EPYC, Intel Xeon).", "optB88-vdW single point on a slab in our DFT code, with a search for lower electronic states, 2 runs (112 to 133 atoms): 101 to 302 s each on 16 vCPUs (AMD EPYC, Intel Xeon).", "RPBE single point on a slab in our DFT code, with a search for lower electronic states, 2 runs (112 to 133 atoms): 69 to 169 s each on 16 vCPUs (AMD EPYC, Intel Xeon).", "searches for saddles and their ends with a learned potential, and not DFT (133 atoms): 36 s on one shared H100.", "rev-vdW-DF2 force constants of an adsorbate by finite differences in our DFT code, 4 runs (133 atoms): 747 to 3,102 s each on 16 vCPUs (AMD EPYC, Intel Xeon)."]}